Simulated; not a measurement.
{"formula": "Ge0.75V0.25S", "space_group": "Pnma", "property": "random alloy", "of": {"alloy": "Ge1-xVxS", "x": 0.25}, "method": {"name": "r²SCAN+rVV10 on a special quasirandom cell of 64 atoms, at 0 K and without the entropy of mixing; the gap is HSE06's without spin–orbit coupling, from that cell's highest filled level to its lowest empty one", "program": "The DFT code, and icet 4.0 for the arrangement", "known_error": "In our tests on 44 magnetic insulators of 3d metals, HSE06 missed the measured gap, mostly an edge of absorption, by 0.7 eV on average, and was usually too wide."}, "notes": ["The gap is that of one small arrangement, whose outermost levels may lie on a few atoms, so it can differ in a larger cell.", "The cell's spins were started in the antiferromagnetic order that was found for VS. No other start was tried, so a lower state may exist, and a real alloy's spins may be disordered. The mixing energy is taken from each end member's own lowest state, which for GeS has no moments.", "Without a U, r²SCAN's gap in a compound with moments on an open d shell can be several times too narrow, or missing.", "HSE06 can hold up the moments of an open d shell, and open a false gap in a compound that is really a metal, or make a real gap far too wide.", "r²SCAN+rVV10 can choose the wrong magnetic order for an end member, or give one to a crystal that really has none.", "The distances are means over each shared site's 3 nearest atoms in the structure that is given, and leave out any bond that the cell has formed since."], "caution": "Some of these results are doubtful; see the notes after them.", "structure": {"cell": {"a": 10.882, "b": 3.689, "c": 4.015}, "sites": [[{"Ge": 0.75, "V": 0.25}, "4c", 0.1252, 0.25, 0.1348], ["S", "4c", 0.355, 0.25, 1.0637]], "relaxed_in": "r²SCAN+rVV10", "starting_structure": "one between the relaxed GeS and VS, both begun in the structure of GeS, which is a measured one from the Crystallography Open Database"}, "values": {"band_gap_eV": 0.52, "mixing_energy_meV_per_atom": 98.3, "interaction_parameter_eV_per_shared_site": 1.048, "formation_energy_eV_per_atom": -0.418, "net_spin_moment_μB_per_atom": 0.0, "mean_sizes_of_spin_moments_in_atomic_spheres_μB": {"V": 2.09}, "density_g_per_cm3": 4.11, "volume_Å3_per_atom": 20.05, "volume_above_vegards_law_percent": 2.4, "mean_lengths_of_the_given_structures_bonds_Å": {"Ge–S": 2.6, "V–S": 2.55}}, "ground_state": {"method": "r²SCAN+rVV10", "program": "dft", "energy_above_hull_meV_per_atom": 168}, "notes_on_the_results": {"notes": ["The cell didn't keep the structure that is given, since its atoms moved up to 1.7 Å from their sites and it was strained by 5%, so its values are those of a distorted form.", "VS relaxes far from this structure, into space group Pmmn, and the mixing energy and Vegard's law are taken from that form.", "By a learned potential, VS would distort in this structure and gain 136 meV per atom. Its energy and volume leave that out, while the alloy's cell was free to distort, so the mixing energy may be too low, and the departure from Vegard's law may be the distortion's.", "Among measured and predicted phases the hull is of GeS2 (I-42d), V3S4 (C2/m) and Ge, and lies 70 meV per atom below those end members.", "The structure is the supercell's average, in GeS's symmetry, and the atoms lie up to 1.68 Å from its sites. A learned potential took the relaxation's first steps, and DFT finished it.", "The formation energy is relative to diamond Ge, bcc V and orthorhombic S₈."]}, "run_times": {"this_property": ["r²SCAN+rVV10 single point (8 atoms, 60 k-points, spin-polarised): 9 s on 4 vCPUs (Intel Xeon 6975P-C).", "r²SCAN+rVV10 relaxation, 2 runs (8 atoms): 16 s (60 k-points, 9 steps) and 24 s (240 k-points, 7 steps) on 4 vCPUs (Intel Xeon 6975P-C).", "r²SCAN+rVV10 single point with band energies, 2 runs (8 atoms, 60 k-points): 5 s (bands at 14 k-points) and 10 s (bands at 100 k-points) on 4 vCPUs (Intel Xeon 6975P-C).", "The learned potential PET-OMat, first guess at the structure, which DFT may not use (8 atoms): 12 s on 4 vCPUs (AMD EPYC).", "r²SCAN+rVV10 single point, 30 runs (8 atoms): from 6 s (240 k-points, light settings) to 20 s (120 k-points, spin-polarised, light settings) on 4 vCPUs (AMD EPYC), summing to 6.5 min.", "r²SCAN+rVV10 single point, 39 runs (spin-polarised): from 6 s (8 atoms, 240 k-points, light settings) to 3.0 min (64 atoms, 36 k-points) on 16 vCPUs, summing to 8.3 min.", "r²SCAN+rVV10 relaxation, 32 runs (spin-polarised): from 7 s (8 atoms, 120 k-points, 2 steps) to 4.2 min (64 atoms, 18 k-points, 7 steps) on 16 vCPUs (AMD EPYC), summing to 12 min.", "r²SCAN+rVV10 single point with band energies, 6 runs (spin-polarised): from 6 s (8 atoms, 320 k-points, bands at 10 k-points) to 7.5 min (64 atoms, 36 k-points, bands at 79 k-points) on 16 vCPUs (AMD EPYC), summing to 20 min.", "The learned potential PET-OMat, relaxations of the shaken end members, with the choice of their supercell (64 atoms): 2.2 min on 4 vCPUs (AMD EPYC).", "icet and the learned potential PET-OMat, search for a special quasirandom structure, and its relaxation to start DFT from (64 atoms): 2.5 min on 4 vCPUs (AMD EPYC).", "r²SCAN+rVV10 relaxation, unconverged, 3 runs (64 atoms, 18 k-points, spin-polarised, 6 steps): 4.7 to 7.5 min each on 16 vCPUs, summing to 18 min.", "HSE06 single point with band energies, 3 runs (64 atoms, 4 k-points, spin-polarised): from 2.5 min (bands at 1 k-point) to 8.2 min (bands at 7 k-points) on 32 vCPUs (AMD EPYC), summing to 13 min.", "PBEsol+U single point, 2 runs (64 atoms, 4 k-points, spin-polarised): 29 to 30 s each on 16 vCPUs (AMD EPYC).", "PBEsol+U search for the lowest filling of the orbitals (64 atoms, 4 k-points, spin-polarised, light settings): 8.0 min on 16 vCPUs (AMD EPYC).", "Together these used 26 vCPU-hours.", "Its runs, timed or not, include those on its pure end members."]}}